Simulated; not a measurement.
{"formula": "KCrVCl6", "space_group": "P-31c", "property": "relaxed structure and formation energy", "method": {"name": "r²SCAN+U+rVV10 (U = 1 eV on Cr and 1 eV on V)", "program": "dft", "known_error": "On oxides and halides with a U in our tests, it missed measured formation enthalpies by 0.03 eV per atom and volumes by 2% on average. Its competing phases and elements may have used any of our builds. Put on one zero, their energies agreed within 0.13 meV per atom in nine of ten, but about one magnetic run in fifty ended in another state."}, "notes": ["A learned potential took the relaxation's first steps, and DFT finished it. No distortion of lower symmetry was looked for, except any that an order of spins or orbitals brings, so the crystal may be unstable against one.", "The hull is built from a list of measured and predicted phases of these elements, in the same method. Most of those were relaxed by a learned potential and then loosely by DFT, which in a few left the potential's cell as it was.", "The energies of the metals with a U, and of O₂, F₂ and Cl₂, each have a shift that is fitted to measured formation enthalpies.", "The formation energy is relative to bcc K, Cr's fitted energy, V's fitted energy and Cl₂'s fitted energy.", "Our list of phases has no other structure of this formula, so none was compared.", "In our tests on five chlorides and bromides, the gap in r²SCAN with a U was up to 1.5 eV too narrow.", "r²SCAN+U+rVV10 can choose the wrong magnetic order, or give one to a crystal that really has none."], "caution": "Some of these results are doubtful; see the notes after them.", "values": {"formation_energy_eV_per_atom": -1.678, "energy_above_hull_meV_per_atom": 12, "band_gap_eV": 1.05, "gap_is_direct": true, "least_direct_gap_eV": 1.05, "density_g_per_cm3": 2.53, "volume_Å3_per_atom": 25.84, "magnetic_order": "ferromagnetic", "kind_of_order_is_decided_in_this_method": false, "net_moment_μB_per_formula_unit": 6.0, "dimensions_of_bonding": 3, "is_polar": false, "nearest_neighbours_Å": {"Cr–Cl": 2.37, "V–Cl": 2.48, "K–Cl": 3.07}, "neighbours": {"K": "6 Cl at 3.07 Å [KCl₆ octahedron, angles 80 to 100°]", "Cr": "6 Cl at 2.37 Å [CrCl₆ octahedron, angles 86 to 94°]", "V": "6 Cl at 2.48 Å [VCl₆ octahedron, angles 81 to 94°]", "Cl": "1 Cr at 2.37 Å, 1 V at 2.48 Å (Cr–Cl–V 97°) and 1 K at 3.07 Å"}, "shortest_distances_of_other_pairs_Å": {"Cr–V": 3.62}, "lowest_mixture_of_other_formulas": [{"formula": "K3Cr2Cl9", "space_group": "P6_3/mmc", "share_of_atoms": 0.518, "formation_energy_eV_per_atom": -1.809, "structure_is_by_analogy": true}, {"formula": "VCl2", "space_group": "P-3m1", "share_of_atoms": 0.333, "formation_energy_eV_per_atom": -1.623, "structure_is_from": "the Materials Project"}, {"formula": "CrCl3", "space_group": "R-3", "share_of_atoms": 0.148, "formation_energy_eV_per_atom": -1.428, "structure_is_from": "the Materials Project"}], "energy_above_that_mixture_meV_per_atom": 12}, "structure": {"cell": {"a": 6.268, "c": 13.672}, "sites": [["K", "2b", 0, 0, 0], ["Cr", "2c", "1/3", "2/3", 0.25], ["V", "2d", "2/3", "1/3", 0.25], ["Cl", "12i", 0.0134, 0.3699, 0.1504]], "relaxed_in": "r²SCAN+U+rVV10 (U = 1 eV on Cr and 1 eV on V)", "before_relaxation": {"source": "a calculated one from the Alexandria database", "space_group": "P-31c", "cell": {"a": 6.329, "c": 14.089}, "sites": [["K", "2b", 0, 0, 0], ["Cr", "2c", "1/3", "2/3", 0.25], ["V", "2d", "2/3", "1/3", 0.25], ["Cl", "12i", 0.0042, 0.3684, 0.1538]]}}, "notes_on_the_results": {"notes": ["Through its 6 Cl, Cr shares edges with 3 V. Through its 6 Cl, V shares edges with 3 Cr. That count leaves out K.", "The magnetic order is undecided, since the lowest states are too close to rank with confidence.", "Occupations of the d shells' natural orbitals, out of 1 for each spin, with U = 1 eV on Cr and 1 eV on V: Cr, majority 0.99 × 2, 0.98, 0.39 × 2 and minority 0.24 × 2, 0.08 × 2, 0.07; V, majority 0.98 × 2, 0.97, 0.17 × 2 and minority 0.13 × 2, 0.04 × 2, 0.03.", "The band gap is direct, at M. Both edges of the gap belong to the majority spin."]}, "run_times": {"relaxation_and_ground_state": ["The learned potential PET-OMat, first guess at the structure, which DFT may not use (18 atoms): 9 s on 4 vCPUs (Intel Xeon).", "r²SCAN+U+rVV10 single point, 7 runs (18 atoms, 32 k-points): from 10 s (light settings) to 28 s (spin-polarised) on 4 vCPUs (Intel Xeon), summing to 2.6 min.", "r²SCAN+U+rVV10 single point, 11 runs (spin-polarised): from 12 s (36 atoms, 16 k-points, light settings) to 54 s (72 atoms, 8 k-points, light settings) on 16 vCPUs, summing to 4.5 min.", "r²SCAN+U+rVV10 relaxation (18 atoms, 48 k-points, spin-polarised, 6 steps): 18 s on 16 vCPUs (Intel Xeon).", "r²SCAN+U+rVV10 single point with band energies, 2 runs (18 atoms, 108 k-points, spin-polarised): 13 s (bands at 20 k-points) and 18 s (bands at 38 k-points) on 16 vCPUs.", "Together these used 96 vCPU-minutes."]}}